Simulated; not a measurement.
{"formula": "ZnInGaO4", "space_group": "R3m", "property": "point defect", "of": {"defect": "Au on Zn's site"}, "method": {"name": "DD-RSH-CAM supercell at one k-point, with the atoms relaxed from where r²SCAN left them after a search in PBEsol, and corrected for its size, with r²SCAN's changes of energy in a larger supercell of 175 atoms", "program": "VASP 6.6.1, with our DFT code for the band gap and the permittivities, and pydefect 0.10.1 for the correction", "known_error": "Only four levels of V to Ni in semiconductors were checked, which were 0.5 eV from measured ones on average and up to 1.2; those tests had no larger supercell, no relaxation in the hybrid and no 4d or 5d guest. This method failed a later check on impurities of many sorts, though it would have passed without the cases in Ge. It missed 6 of 24 measured levels, and we allowed at most a fifth. With each missed one put at a band edge, it was off by 19% of the gap on average, and a guess of mid-gap by 28%. That leaves out 82 more, which it hadn't settled or hadn't been run for. Of the 17 in hosts other than Ge it missed 3, and was off by 14%, against that guess's 25%."}, "notes": ["Charges from +3 to −1 were calculated, in a supercell of 63 atoms whose images lie 9.9 Å apart. There, at one mean-value k-point, away from Γ, VASP relaxed 24 defect structures with PBEsol, and then, with r²SCAN, the best at each charge that the defect held. A relaxation stops, often at its first step in the second functional, once it is predicted to gain under 4 meV more in the first or 8 meV in the second, and that gain is counted. One that runs out of steps may have up to 50 meV left. The size correction (after Kumagai and Oba) uses a static permittivity of 9.4 to 13.0 by axis.", "Each charge's spin was chosen at a k-point that splits degenerate levels, and in PBEsol unless another came close there, so a higher one may be the true one. Only the nearest neighbours are listed, so longer bonds may be left out.", "In our tests on nine oxides of Zn, Cd or main-group metals, DD-RSH-CAM's gap was always wider than the measured one, by 0.7 eV on average. So this gap may be too wide, and levels may lie nearer one edge or both than is given.", "Spin–orbit coupling is left out, though it is strong in the 5d shell of Au, so any level or spin that involves that shell is less sure.", "The remaining notes are on the crystal's structure and ground state.", "The gap of an oxide of Zn, Cd, In or tetravalent Sn in r²SCAN is often half the real one."], "caution": "Some of these results are doubtful; see the notes after them.", "values": {"host_band_gap_eV": 4.47, "stable_charges": [2, 1, 0, -1], "further_charges_may_be_stable": true, "transition_levels": [{"charges": "+2/+1", "above_valence_band_eV": 1.44, "below_conduction_band_eV": 3.03}, {"charges": "+1/0", "above_valence_band_eV": 2.68, "below_conduction_band_eV": 1.79}, {"charges": "0/-1", "above_valence_band_eV": 3.46, "below_conduction_band_eV": 1.01}], "capture_of_a_carrier": {"charge_before": 0, "captures": "hole", "zero_phonon_line_eV": 2.68, "relaxation_energy_eV": 1.26, "mean_phonon_energy_meV": 54, "huang_rhys_factor": null, "classical_barrier_to_nonradiative_capture_eV": 0.4, "emission_peak_if_radiative_eV": 1.42, "emission_width_at_300_K_eV": 0.7}}, "structure": {"cell": {"a": 3.311, "c": 25.764}, "sites": [["Zn", "3a", 0, 0, 0], ["In", "3a", 0, 0, 0.2157], ["Ga", "3a", 0, 0, 0.4316], ["O", "3a", 0, 0, 0.0977], ["O", "3a", 0, 0, 0.3553], ["O", "3a", 0, 0, 0.5074], ["O", "3a", 0, 0, 0.9235]], "relaxed_in": "r²SCAN", "starting_structure": "a calculated one from the Materials Project"}, "ground_state": {"method": "r²SCAN", "program": "our DFT code", "energy_above_hull_meV_per_atom": 22, "magnetic_order": "none"}, "notes_on_the_results": {"notes": ["VASP then relaxed the perfect cell and five of the defect's structures in DD-RSH-CAM, on the same lattice. The perfect cell's atoms moved by up to 0.02 Å, which gained 0.05 eV, and the defect's structures were given the same moves beforehand. The valence-band top is the perfect cell's highest level, moved by r²SCAN's step from its k-point to the true top. The gap of 4.47 eV is DD-RSH-CAM's by our DFT code on r²SCAN's structure, plus the 0.05 eV by which relaxing widened it at the cell's k-point. DD-RSH-CAM's share of exact exchange falls from 100% at short range to 24% at long range, which is the inverse of the crystal's electronic permittivity, and is half way between at 0.3 Å.", "A charge of +3 isn't counted, since its last carriers may belong to the host, and stay near the defect only in so small a cell. But it may be a real state of the defect.", "With r²SCAN, VASP also relaxed the states that are stable or nearly so in a larger supercell, of 175 atoms whose images lie 12.8 Å apart, and corrected them likewise. That changed their energies by −0.01 eV at +2, −0.06 eV at +1, −0.04 eV at 0 and +0.07 eV at −1. DD-RSH-CAM wasn't run in that cell, and its energies at those charges are given the same changes. A still larger cell might move a level by up to as much again, either way.", "As the Fermi level rises through the gap, the defect's charge seems to go from +3 to +2, then +1, then 0, then −1. (+3/+2) isn't settled, and came out 0.10 eV above the valence-band top and 4.37 eV below the conduction-band bottom. (+2/+1) lies 1.44 eV above the valence-band top and 3.03 eV below the conduction-band bottom. (+1/0) lies 2.68 eV above the valence-band top and 1.79 eV below the conduction-band bottom. (0/−1) lies 3.46 eV above the valence-band top and 1.01 eV below the conduction-band bottom.", "Counting from the valence-band top, the study from r²SCAN's energies, in HSE06's gap of 3.0 eV, has (+2/+1) at 0.69 eV; (+1/0) at 2.04 eV; (0/−1) at 2.43 eV. That puts (+2/+1) 2.32 eV, (+1/0) 0.96 eV and (0/−1) 0.58 eV below HSE06's conduction-band bottom.", "At a charge of +1, it has 4 O at 2.01 Å, where Zn had 4 O at 2.00 Å (of which 1 O is now 2.49 Å away), and lies 0.4 Å off the site. At a charge of 0, with one unpaired electron and 54% of the atoms' spin on one Au, it has 5 O at 2.08 to 2.30 Å, where Zn had 4 O at 2.00 Å. At a charge of +2, with one unpaired electron and 75% of the atoms' spin on one O, it has 4 O at 1.99 to 2.04 Å, where Zn had 4 O at 2.00 Å (of which 1 O is now 2.45 Å away), and lies 0.4 Å off the site. At a charge of −1, it has 2 O at 1.97 to 2.00 Å, where Zn had 4 O at 2.00 Å (of which 2 O are now 2.74 Å away), and lies 0.8 Å off the site. At a charge of +3, with two unpaired electrons and 77% of the atoms' spin on three O, it has 5 O at 1.94 to 2.19 Å, where Zn had 4 O at 2.00 Å.", "The defect's own relaxation in DD-RSH-CAM gained 0.35 eV at +3, 0.24 eV at +2, 0.09 eV at +1, 0.04 eV at 0 and 0.08 eV at −1.", "At a charge of 0 the defect can capture a hole from the valence-band top, which frees 2.68 eV. The atoms then move, by 6.4 amu^½ Å in mass-weighted distance, and give 1.26 eV to phonons, so the emission peaks at 1.42 eV. Of that relaxation, 0.34 eV is the correction for the cell's size, mostly for the ions' polarisation beyond it. The motion and its forces are only those within the cell. By the forces that set off that motion, the phonons' mean energy is 54 meV, and so the Huang–Rhys factor is 23. That makes the band 0.62 eV wide at half its height in the cold, and 0.70 eV at 300 K. The two states' parabolas cross 0.40 eV up, which is the classical barrier to capture without light. Any error in DD-RSH-CAM's gap passes into these energies. Stiff modes rule the phonons' mean energy, and far softer ones the atoms' motion, so that Huang–Rhys factor can't be trusted. This isn't the light of a transition within Au's own d or f shells, which wasn't calculated. This hybrid's light wasn't checked against measurement.", "Where Au has a partly filled d or f shell, its levels are less sure, since its starting structures and spins come from semilocal functionals, and a hybrid too can misplace such a shell. That near the valence-band top, and at so high a charge, (+3/+2) may not lie in the gap at all, given the error of the correction for the cell's size.", "The functionals r²SCAN, HSE06 and DD-RSH-CAM agree that this defect can turn positive (a donor level) or negative (an acceptor level), and that it is stable at a charge of +2, +1, 0 and −1. A level counts here however deep it is, and needn't dope the crystal. Further charges may be stable in DD-RSH-CAM. Of the levels that can be compared, (+2/+1) differs most: r²SCAN, HSE06 and DD-RSH-CAM put it 23%, 12% and 32% of the way up their gaps, and differ by 20% of the gap. These results aren't independent: each hybrid starts from r²SCAN's structures and spins and tries no other charge, and r²SCAN takes HSE06's band edges.", "Across a series of dopants on Zn's site in this crystal, r²SCAN, HSE06 and DD-RSH-CAM mostly agree on the trend of the levels that all three give as values. Among 15 dopants, 74 pairs of those levels have the same charges and lie at least 5% of the gap apart in some functional, and all three put 62 of these pairs in the same order. That leaves out any level that one of them doesn't settle, on which they may agree less. On whether a dopant can turn positive, negative, both or neither anywhere in the gap, they agree for 13 of the 15 whose stable charges all three give."]}, "run_times": {"this_property": ["Our DFT code, r²SCAN DFPT permittivity and Born charges with their ground state (7 atoms, 256 k-points, further k-points of its own for the field's response): 12 s on 16 vCPUs (AMD EPYC).", "Our DFT code, RPA@r²SCAN dielectric matrix at one q-point with its ground state (7 atoms, 16 k-points, 732 empty bands, 150 eV screening cutoff): 9 s on 4 vCPUs (AMD EPYC).", "Our DFT code, DD-RSH-CAM single point (7 atoms, 121 k-points): 15 s on 16 vCPUs (AMD EPYC).", "Our DFT code, DD-RSH-CAM's screened stand-in single point with band energies (7 atoms, 121 k-points, bands at 3 k-points): 36 s on 16 vCPUs (AMD EPYC).", "Our DFT code, r²SCAN single point (7 atoms, 121 k-points): 4 s on 4 vCPUs (AMD EPYC).", "Our DFT code, HSE06 single point with band energies (7 atoms, 121 k-points, bands at 3 k-points): 31 s on 16 vCPUs (AMD EPYC).", "Our DFT code, r²SCAN single point with band energies (7 atoms, 432 k-points, bands at 4 k-points): 5 s on 4 vCPUs (AMD EPYC).", "Our DFT code, r²SCAN DFPT Γ-point phonons, permittivity and Born charges with their ground state (7 atoms, 256 k-points, further k-points of its own for the field's response): 15 s on 16 vCPUs (AMD EPYC).", "pydefect, finite-size charge corrections, 33 runs: 1 to 3 s each on 4 vCPUs, summing to 67 s.", "Its runs, timed or not, include those on the perfect crystal, and the semilocal search for the defect's structures."]}}